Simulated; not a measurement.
{"formula": "BS2", "space_group": "P2_1/c", "property": "point defect", "of": {"defect": "S vacancy", "site": ["S", "4e", 0.3886, 0.7393, 0.7845]}, "method": {"name": "DD-RSH-CAM supercell at one k-point, with the atoms held where r²SCAN+rVV10 left them after a search in PBEsol, and corrected for its size", "program": "VASP 6.6.1, with our DFT code for the band gap and the permittivities, and pydefect 0.10.1 for the correction", "known_error": "Seven anion vacancies' levels were 0.2 eV from measured ones on average."}, "notes": ["Charges from +2 to −2 were calculated, in a supercell of 72 atoms whose images lie 10.5 Å apart. There, at one mean-value k-point, away from Γ, VASP relaxed 15 defect structures with PBEsol, and then, with r²SCAN+rVV10, the best at each charge that the defect held. A relaxation stops, often at its first step in the second functional, once it is predicted to gain under 4 meV more in the first or 8 meV in the second, and that gain is counted. One that runs out of steps may have up to 50 meV left. The size correction (after Kumagai and Oba) uses a static permittivity of 2.9 to 6.7 by axis. Of three sites it is on the one that is lowest at a charge of 0, by 0.98 and 2.36 eV in PBEsol. Its other charges were started only there, and on another site its levels may differ. Of the four sites that S has, only three were calculated.", "The remaining notes are on the crystal's structure and ground state.", "The gap in r²SCAN+rVV10 is typically 20 to 30% too narrow, by our tests."], "caution": "Some of these results are doubtful; see the notes after them.", "values": {"stable_charges": null, "transition_levels": null}, "structure": {"cell": {"a": 6.806, "b": 10.544, "c": 7.683, "beta": 117.68}, "sites": [["B", "4e", 0.02, 0.1344, 0.2516], ["B", "4e", 0.1728, 0.6334, 0.7655], ["S", "4e", 0.0832, 0.1977, 0.759], ["S", "4e", 0.2451, 0.5857, 0.2753], ["S", "4e", 0.245, 0.0329, 0.2728], ["S", "4e", 0.3886, 0.7393, 0.7845]], "relaxed_in": "r²SCAN+rVV10", "starting_structure": "a calculated one from the Materials Cloud three-dimensional crystals database, as copied in the data set Massive Atomic Diversity"}, "ground_state": {"method": "r²SCAN+rVV10", "program": "our DFT code", "energy_above_hull_meV_per_atom": 0, "magnetic_order": "none"}, "notes_on_the_results": {"notes": ["VASP then ran DD-RSH-CAM on two of the defect's structures and on the perfect cell, with the atoms held. Those are the states that were stable in r²SCAN or might become so, and the hybrid hasn't tested any other charge. The valence-band top is the perfect cell's highest level, moved by r²SCAN's step from its k-point to the true top, and the gap of 4.2 eV is DD-RSH-CAM's by our DFT code. DD-RSH-CAM's share of exact exchange falls from 100% at short range to 23% at long range, which is the inverse of the crystal's electronic permittivity, and is half way between at 0.4 Å.", "Its levels in DD-RSH-CAM aren't settled, since at a charge of −1 a carrier has a wide orbital, which in so small a cell gains up to 0.4 eV too much by exchange with itself.", "Counting from the valence-band top, the study from r²SCAN+rVV10's energies, in HSE06's gap of 3.3 eV, has no level in the gap.", "These further numbers aren't settled. By DD-RSH-CAM's own states, at 0 and −1, (0/−1) lies 0.12 eV below the conduction-band bottom. The energy of so spread an electron depends on the cell. At its one k-point, the perfect crystal's lowest empty level lies 0.25 eV above the conduction-band bottom, and the electron gains up to 0.37 eV by exchange with itself."]}, "run_times": {"this_property": ["Our DFT code, r²SCAN DFPT permittivity and Born charges with their ground state (24 atoms, 32 k-points, further k-points of its own for the field's response): 18 s on 16 vCPUs (AMD EPYC).", "Our DFT code, RPA@r²SCAN dielectric matrix at one q-point with its ground state (24 atoms, 2 k-points, 2,037 empty bands, 150 eV screening cutoff): 82 s on 16 vCPUs (AMD EPYC).", "Our DFT code, DD-RSH-CAM single point (24 atoms, 24 k-points): 71 s on 32 vCPUs (AMD EPYC).", "Our DFT code, DD-RSH-CAM's screened stand-in single point with band energies (24 atoms, 24 k-points, bands at 3 k-points): 2.1 min on 32 vCPUs (AMD EPYC).", "Our DFT code, r²SCAN single point (24 atoms, 24 k-points): 14 s on 4 vCPUs (AMD EPYC).", "Our DFT code, r²SCAN single point (24 atoms, 90 k-points): 12 s on 16 vCPUs (AMD EPYC).", "Our DFT code, r²SCAN single point with band energies, 3 runs (24 atoms, 24 k-points): from 9 s (bands at 43 k-points) to 16 s (bands at 73 k-points) on 16 vCPUs (AMD EPYC), summing to 35 s.", "Our DFT code, HSE06 single point with band energies (24 atoms, 24 k-points, bands at 3 k-points): 82 s on 32 vCPUs (AMD EPYC).", "Our DFT code, r²SCAN single point with band energies (24 atoms, 48 k-points, bands at 4 k-points): 9 s on 16 vCPUs (AMD EPYC).", "Our DFT code, r²SCAN DFPT Γ-point phonons, permittivity and Born charges with their ground state (24 atoms, 32 k-points, further k-points of its own for the field's response): 64 s on 16 vCPUs (AMD EPYC).", "pydefect, finite-size charge corrections, 12 runs: 2 to 3 s each on 4 vCPUs, summing to 30 s.", "Its runs, timed or not, include those on the perfect crystal, and the semilocal search for the defect's structures."]}}